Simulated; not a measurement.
{"material": "W(110) on ZrC(110) (rock salt structure)", "family": "metal films on conducting carbides and nitrides", "design": {"metal": "W(110)", "substrate": "ZrC(110)"}, "interface": "W(110) on ZrC(110) (rock salt structure)", "metal_structure": "bcc", "model": "A clean film on a clean face, at 0 K. It is strained to a common cell with at least six of its atoms to a layer, and never to a smaller one or a multiple of that, even where the two lattices match, so it usually meets the face at many different sites. The work of adhesion is the work to part them, or twice the metal's surface energy if that is less. The contact angle follows from it by the Young–Dupré equation.", "method": "r²SCAN+rVV10 with PAW, in the DFT code. The learned potential PET-MAD searched for the face's reconstruction and the film's placing, and DFT relaxed the lowest that it found, with the ceramic's lower half held and the film's outer layers rigid. There is no dipole correction. The film was laid on two reconstructions. The first is from a search of the face's smallest cell, and the second is the lowest that fits this cell from further searches, of larger cells too. The work is counted from the more stable interface, which is the first, to the lower of the two bare slabs and of the two free films. The structures, the distances and the work before the sides relax are that interface's. The ceramic's surface energy is that of the lowest reconstruction that PET-MAD found in short searches of the face's smallest cell and of larger ones, by r²SCAN+rVV10, with its own PAW datasets and a smooth cutoff centred on 390 eV. It was relaxed on the slab's top, and the underside's share was taken off, so that the value is for a slab with it on both faces. A longer search might lower it. Each material's crystal, the ceramic's surface energy and the metal's were calculated once beforehand, and aren't among this design's timed runs. The crystals are from the DFT code, and a surface energy whose method isn't given above is from the DFT code.", "check_against_measurements": {"summary": "The work of adhesion was compared with published wetting, mostly read at second hand (Samsonov 1980, Xiao 1996, Nicholas 1998, Frage 2002, and others). Nearly all is of liquid drops, whose works were divided by 0.78, the median ratio of the liquids' measured tensions to the calculated surface energies. Only six pairs on these crystals were scored, too few for a verdict. Changes between Ag, Cu, Co and Ni on TiN were 0.89 J/m² off, against 1.68 for predicting none. The one change of substrate was 2.7 J/m² off, against a single doubtful angle for Co on ZrN, so the least change is supported only for a change of metal. On TiN and TiC, Ag, Cu, Co and Sn came out 0.5 to 1.2 J/m² too high. Pairs that reacted in the laboratory or were disputed were left out, though some are allowed here, such as Co on TiC. The angle was not scored, and the height is unchecked. Those six are all on the rock salt structure. Two that were found later, Cu on Mo₂C and Ag on Ti₂SnC, were missed by 0.1 and 0.2 J/m². The second was calculated to wet fully, so its value is just twice silver's surface energy. The other structures are unchecked, as are films of Sb, Bi and compounds.", "properties": {"work of adhesion": {"bar": "missed, with an error in a change of 1.30 J/m² where at most 0.45 was allowed, on 4 independent changes where 8 were needed", "least_change_taken_as_resolved": "1.5 J/m²"}}}, "caution": "Some of these results are doubtful; see the notes after them.", "work_of_adhesion_J_per_m2": 4.36, "work_to_part_J_per_m2": 4.36, "work_to_part_before_sides_relax_J_per_m2": 6.19, "work_to_part_by_PET_MAD_J_per_m2": null, "given_back_as_sides_relax_J_per_m2": null, "contact_angle_degrees": 83, "metal_surface_energy_J_per_m2": 3.91, "ceramic_surface_energy_mean_of_both_faces_J_per_m2": 3.29, "first_layer_above_highest_ceramic_atom_angstrom": 1.65, "first_layer_to_nearest_ceramic_atom": {"W–Zr": {"least_angstrom": 2.68, "mean_angstrom": 2.88, "film_atoms": 9, "film_atoms_near_the_least": 6, "near_means_within_angstrom": 0.35}, "W–C": {"least_angstrom": 2.03, "mean_angstrom": 2.4, "film_atoms": 9, "film_atoms_near_the_least": 5, "near_means_within_angstrom": 0.35}}, "in_the_top_angstrom_of_a_cell_of_the_bare_face": "1 C and 1 Zr, for the reconstruction under the film", "area_angstrom2": 62.6, "film_principal_strains": [-0.0082, -0.0082], "angle_as_laid_between_film_shortest_in_plane_bond_and_face_shortest_repeat_degrees": 35.3, "k_mesh": [3, 3, 1], "structure_relaxed_by_PET_MAD": {"cell_angstrom": [[6.651, 4.703, 0.0], [-6.651, 4.703, 0.0], [0.0, 0.0, 26.529]], "elements": ["Zr", "Zr", "Zr", "Zr", "C", "C", "C", "C", "Zr", "Zr", "Zr", "Zr", "C", "C", "C", "C", "Zr", "Zr", "Zr", "Zr", "C", "C", "C", "C", "Zr", "Zr", "Zr", "Zr", "C", "C", "C", "C", "Zr", "Zr", "Zr", "Zr", "C", "C", "C", "C", "W", "W", "W", "W", "W", "W", "W", "W", "W", "W", "W", "W", "W", "W", "W", "W", "W", "W", "W", "W", "W", "W", "W", "W", "W", "W", "W", "W", "W", "W", "W", "W", "W", "W", "W", "W"], "positions_angstrom": [[-1.66, 7.056, 5.546], [1.665, 2.353, 5.546], [1.665, 7.056, 5.546], [-1.66, 2.353, 5.546], [-1.664, 4.703, 5.5], [-4.989, 4.703, 5.5], [1.662, 4.703, 5.5], [4.987, 4.703, 5.5], [-3.324, 4.704, 7.051], [0.001, 0.001, 7.051], [0.001, 4.704, 7.051], [3.327, 4.704, 7.051], [3.327, 2.353, 7.003], [0.001, 2.353, 7.003], [0.001, 7.056, 7.003], [-3.324, 2.353, 7.003], [-1.663, 7.054, 8.739], [1.663, 2.352, 8.739], [1.663, 7.054, 8.739], [-1.663, 2.352, 8.739], [-1.663, 4.703, 8.739], [-4.988, 4.703, 8.739], [1.663, 4.703, 8.739], [4.988, 4.703, 8.739], [-3.306, 4.701, 10.398], [-0.009, 0.012, 10.352], [-0.039, 4.706, 10.428], [3.333, 4.692, 10.329], [3.334, 2.343, 10.43], [0.017, 2.354, 10.423], [-0.027, 7.055, 10.377], [-3.338, 2.354, 10.35], [-1.628, 7.126, 11.934], [1.693, 2.356, 11.928], [1.64, 7.1, 11.848], [-1.728, 2.249, 11.866], [-1.537, 4.516, 12.484], [-4.988, 4.704, 12.556], [1.659, 4.94, 12.623], [5.006, 4.695, 12.063], [0.525, 8.06, 14.264], [1.147, 10.642, 14.394], [2.751, 6.416, 14.293], [3.443, 9.1, 13.853], [4.1, 11.67, 14.481], [-1.722, 9.538, 14.063], [5.728, 7.557, 14.374], [6.464, 10.133, 14.027], [8.65, 8.538, 14.396], [-0.977, 7.499, 16.536], [-0.256, 10.097, 16.564], [1.234, 5.944, 16.529], [1.977, 8.536, 16.512], [2.709, 11.139, 16.589], [3.452, 4.387, 16.593], [4.188, 6.989, 16.514], [4.923, 9.596, 16.521], [7.109, 8.051, 16.574], [0.487, 8.027, 18.794], [1.226, 10.64, 18.794], [2.704, 6.459, 18.794], [3.443, 9.072, 18.794], [4.182, 11.685, 18.794], [-1.73, 9.594, 18.794], [5.66, 7.504, 18.794], [6.399, 10.117, 18.794], [8.616, 8.549, 18.794], [-0.992, 7.504, 21.029], [-0.252, 10.117, 21.029], [1.226, 5.936, 21.029], [1.965, 8.549, 21.029], [2.704, 11.162, 21.029], [3.443, 4.369, 21.029], [4.182, 6.982, 21.029], [4.921, 9.594, 21.029], [7.138, 8.027, 21.029]]}, "structure_relaxed_by_DFT": {"cell_angstrom": [[6.651, 4.703, 0.0], [-6.651, 4.703, 0.0], [0.0, 0.0, 26.529]], "elements": ["Zr", "Zr", "Zr", "Zr", "C", "C", "C", "C", "Zr", "Zr", "Zr", "Zr", "C", "C", "C", "C", "Zr", "Zr", "Zr", "Zr", "C", "C", "C", "C", "Zr", "Zr", "Zr", "Zr", "C", "C", "C", "C", "Zr", "Zr", "Zr", "Zr", "C", "C", "C", "C", "W", "W", "W", "W", "W", "W", "W", "W", "W", "W", "W", "W", "W", "W", "W", "W", "W", "W", "W", "W", "W", "W", "W", "W", "W", "W", "W", "W", "W", "W", "W", "W", "W", "W", "W", "W"], "positions_angstrom": [[-1.66, 7.056, 5.546], [1.665, 2.353, 5.546], [1.665, 7.056, 5.546], [-1.66, 2.353, 5.546], [-1.664, 4.703, 5.5], [-4.989, 4.703, 5.5], [1.662, 4.703, 5.5], [4.987, 4.703, 5.5], [-3.324, 4.704, 7.051], [0.001, 0.001, 7.051], [0.001, 4.704, 7.051], [3.327, 4.704, 7.051], [3.327, 2.353, 7.003], [0.001, 2.353, 7.003], [0.001, 7.056, 7.003], [-3.324, 2.353, 7.003], [-1.663, 7.054, 8.739], [1.663, 2.352, 8.739], [1.663, 7.054, 8.739], [-1.663, 2.352, 8.739], [-1.663, 4.703, 8.739], [-4.988, 4.703, 8.739], [1.663, 4.703, 8.739], [4.988, 4.703, 8.739], [-3.319, 4.71, 10.354], [-0.015, 0.017, 10.34], [-0.028, 4.697, 10.416], [3.335, 4.693, 10.33], [3.342, 2.342, 10.412], [0.004, 2.353, 10.405], [-0.014, 7.062, 10.372], [-3.341, 2.356, 10.35], [-1.618, 7.145, 11.924], [1.692, 2.358, 11.906], [1.649, 7.101, 11.85], [-1.726, 2.25, 11.853], [-1.537, 4.497, 12.502], [-4.966, 4.694, 12.542], [1.653, 4.901, 12.555], [5.001, 4.705, 12.018], [0.5, 8.045, 14.232], [1.176, 10.627, 14.353], [2.775, 6.384, 14.253], [3.458, 9.074, 13.872], [4.115, 11.657, 14.442], [-1.706, 9.531, 14.04], [5.754, 7.537, 14.339], [6.487, 10.108, 13.998], [8.672, 8.516, 14.347], [-0.96, 7.48, 16.48], [-0.239, 10.098, 16.501], [1.246, 5.936, 16.46], [1.996, 8.518, 16.45], [2.721, 11.121, 16.523], [3.469, 4.364, 16.52], [4.206, 6.981, 16.449], [4.941, 9.582, 16.454], [7.142, 8.039, 16.504], [0.507, 8.012, 18.733], [1.246, 10.625, 18.733], [2.724, 6.444, 18.733], [3.463, 9.057, 18.733], [4.202, 11.67, 18.733], [-1.71, 9.58, 18.733], [5.68, 7.49, 18.733], [6.419, 10.102, 18.733], [8.636, 8.535, 18.733], [-0.971, 7.49, 20.969], [-0.232, 10.102, 20.969], [1.246, 5.922, 20.969], [1.985, 8.535, 20.969], [2.724, 11.147, 20.969], [3.463, 4.354, 20.969], [4.202, 6.967, 20.969], [4.941, 9.58, 20.969], [7.158, 8.012, 20.969]]}, "notes_on_the_results": {"warnings": ["The ceramic's top, from which the height is taken, is at its highest C, and 0.58 Å above the bare face's. Of the atoms in its outer 1 Å, 3 of 4 C have risen by 0.53 to 0.58 Å. The rest have kept their heights within 0.1 Å.", "The film lies on a reconstruction that, when bare, is 0.43 J/m² above the other. The work to part assumes that the face has time to rebuild as it's bared, and would be 4.79 J/m² if it hadn't. A film that is laid cold may stay on the lower reconstruction, where it takes 3.93 J/m² to part.", "The face's reconstructions come from short searches, so the film or the bare face may prefer yet another."], "why_null": "work_to_part_by_PET_MAD_J_per_m2 and given_back_as_sides_relax_J_per_m2 weren't calculated for the slabs that give the work to part."}, "run_times": ["search of a film's placings with PET-MAD (76 atoms): 32 s on 16 vCPUs (AMD EPYC).", "r²SCAN+rVV10 relaxation of a slab, 5 runs (36 to 76 atoms): 15 to 379 s each on 16 vCPUs (AMD EPYC, Intel Xeon).", "r²SCAN+rVV10 single point of a bare slab, 2 runs (40 atoms): 9 to 25 s each on 16 vCPUs (Intel Xeon).", "r²SCAN+rVV10 single point of a bare film in the DFT code, 2 runs (36 atoms): 15 to 19 s each on 16 vCPUs (Intel Xeon).", "r²SCAN+rVV10 single point of a joined cell, 2 runs (76 atoms): 27 to 49 s each on 16 vCPUs (AMD EPYC, Intel Xeon).", "search of a film's placings with PET-MAD (76 atoms): 48 s on 16 vCPUs (Intel Xeon).", "r²SCAN+rVV10 relaxation of a joined cell (76 atoms): 90 s on 16 vCPUs (Intel Xeon).", "r²SCAN+rVV10 relaxation of a bare slab, 2 runs (40 atoms): 24 to 253 s each on 16 vCPUs (Intel Xeon).", "r²SCAN+rVV10 relaxation of a bare film in the DFT code, 2 runs (36 atoms): 66 to 88 s each on 16 vCPUs (Intel Xeon)."]}